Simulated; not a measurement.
{"formula": "YbTh(PO4)2", "space_group": "C2", "property": "relaxed structure and formation energy", "method": {"name": "r²SCAN", "program": "our DFT code", "known_error": "On oxides and halides in our tests, it missed measured formation enthalpies by 0.07 eV per atom and volumes by 1% on average. Its competing phases and elements may have used any of our builds. Put on one zero, their energies agreed within 0.13 meV per atom in nine of ten, but about one magnetic run in fifty ended in another state."}, "notes": ["A learned potential took the relaxation's first steps, and DFT finished it. No distortion of lower symmetry was looked for, except any that an order of spins or orbitals brings, so the crystal may be unstable against one.", "The values with spin–orbit coupling rest on a further run, with no atom moved. All the others leave it out. In our tests on ThN and ThTe, the coupling raised the formation energy by 0.01 eV per atom in our DFT code, but by 0.06 and 0.03 in VASP.", "The hull is built from a list of measured and predicted phases of these elements, in the same method. Most of those were relaxed by a learned potential and then loosely by DFT, which in a few left the potential's cell as it was.", "In our tests the cohesive energies of Th to Cm missed by up to 1 eV per atom.", "A label such as O1 counts that element's sites, in the structure's order.", "The formation energy is relative to fcc Yb, fcc Th, black P (measured enthalpies usually start from red P or else from white P, which lies higher) and O₂ molecules.", "Our list of phases has no other structure of this formula, so none was compared.", "r²SCAN binds trivalent Yb too weakly, by about 0.6 eV for each Yb atom beyond its usual error, and divalent YbCl₂ by 0.4, in our tests against measurement.", "Thorium has no stable isotope, so this crystal is radioactive.", "Its two gaps alone don't show whether spin–orbit coupling has inverted the bands.", "With spin–orbit coupling a gap in r²SCAN is usually too narrow, unless the bands are inverted, so it needn't be nearer the real one than the gap without."], "caution": "Some of these results are doubtful; see the notes after them.", "values": {"formation_energy_eV_per_atom": -3.132, "energy_above_hull_meV_per_atom": 45, "cohesive_energy_eV_per_atom": 6.25, "band_gap_eV": 0.19, "gap_is_direct": false, "least_direct_gap_eV": 0.22, "density_g_per_cm3": 6.32, "volume_Å3_per_atom": 13.03, "magnetic_order": "none", "formation_energy_with_spin_orbit_eV_per_atom": -3.125, "band_gap_with_spin_orbit_eV": 0.08, "least_direct_gap_with_spin_orbit_eV": 0.1, "dimensions_of_bonding": 3, "is_polar": true, "nearest_neighbours_Å": {"P–O": 1.51, "Th–O": 2.39, "Yb–O": 2.41}, "neighbours": {"Yb": "8 O at 2.41 to 2.57 Å [distorted YbO₈ triangular dodecahedron]", "Th": "8 O at 2.39 to 2.57 Å [distorted ThO₈ triangular dodecahedron]", "P": "4 O at 1.51 to 1.58 Å", "O1 and O2": "1 P at 1.54 to 1.55 Å, 1 Th at 2.39 to 2.42 Å and 1 Yb at 2.47 to 2.54 Å", "O3": "1 P at 1.58 Å and 2 Th at 2.43 and 2.57 Å", "O4": "1 P at 1.51 Å and 2 Yb at 2.41 and 2.57 Å"}, "lowest_mixture_of_other_formulas": [{"formula": "YbPO4", "space_group": "I4_1/amd", "share_of_atoms": 0.5, "formation_energy_eV_per_atom": -3.079, "structure_is_from": "the Materials Project"}, {"formula": "Th4(PO4)4(P2O7)", "space_group": "Pmc2_1", "share_of_atoms": 0.367, "formation_energy_eV_per_atom": -3.131, "structure_is_from": "the Materials Project"}, {"formula": "ThO2", "space_group": "Fm-3m", "share_of_atoms": 0.117, "formation_energy_eV_per_atom": -4.194, "structure_is_from": "the Materials Project"}, {"formula": "P", "share_of_atoms": 0.017}], "energy_above_that_mixture_meV_per_atom": 45}, "structure": {"cell": {"a": 7.622, "b": 5.11, "c": 8.029, "beta": 90.71}, "sites": [["Yb", "2a", 0, 0, 0], ["Th", "2b", 0, 0.9935, 0.5], ["P", "4c", 0.1108, 0.4357, 0.7545], ["O", "4c", 0.0516, 0.2535, 0.2583], ["O", "4c", 0.0594, 0.7264, 0.7424], ["O", "4c", 0.2105, 0.361, 0.5903], ["O", "4c", 0.2092, 0.367, 0.9125]], "relaxed_in": "r²SCAN", "before_relaxation": {"source": "a calculated one from the Alexandria database", "space_group": "C2", "cell": {"a": 7.662, "b": 5.124, "c": 8.007, "beta": 91.04}, "sites": [["Yb", "2a", 0, 0, 0], ["Th", "2b", 0, 0.9876, 0.5], ["P", "4c", 0.1143, 0.4297, 0.7563], ["O", "4c", 0.0468, 0.2422, 0.2561], ["O", "4c", 0.0597, 0.7207, 0.7416], ["O", "4c", 0.2123, 0.3541, 0.5891], ["O", "4c", 0.2141, 0.364, 0.9156]]}}, "notes_on_the_results": {"notes": ["With a gap as narrow as this crystal's, r²SCAN can put the wrong valley lowest, as it does in Ge.", "Through its 8 O, Yb shares edges with 2 Th and 2 P, and corners with 4 Yb and 4 P. Through its 8 O, Th shares edges with 2 Yb and 2 P, and corners with 4 Th and 4 P. Through its 4 O, P shares edges with 1 Yb and 1 Th, and corners with 2 Yb and 2 Th.", "No moments survive from a start with parallel spins.", "The band gap is indirect, from the zone-boundary point k = (1, 0, −0.5) to a point near k = (0.08, 0.37, 0.25). The least direct gap lies at a point near k = (0.11, 0.41, 0.2). r²SCAN puts ytterbium's filled 4f states too high, so the real gap may be much wider than r²SCAN's. Here k is in the reciprocal axes of the conventional cell."]}, "run_times": {"relaxation_and_ground_state": ["The learned potential PET-MAD, first guess at the structure, which DFT may not use (12 atoms): 12 s on 4 vCPUs (AMD EPYC).", "Our DFT code, r²SCAN single point, 5 runs (12 atoms): from 6 s (75 k-points, light settings) to 15 s (256 k-points) on 4 vCPUs (AMD EPYC), summing to 49 s.", "Our DFT code, r²SCAN relaxation (12 atoms, 128 k-points, 6 steps): 8 s on 16 vCPUs (AMD EPYC).", "Our DFT code, r²SCAN single point with band energies (12 atoms, 128 k-points, bands at 230 k-points): 8 s on 16 vCPUs (AMD EPYC).", "Our DFT code, r²SCAN single point with band energies (12 atoms, 128 k-points, bands at 51 k-points): 14 s on 4 vCPUs (AMD EPYC).", "Our DFT code, r²SCAN+SOC single point with band energies, 2 runs (12 atoms, 75 k-points): 8 s (bands at 14 k-points) and 9 s (with a search for the band edges over many further k-points) on 16 vCPUs (AMD EPYC).", "Together these used 14 vCPU-minutes."]}}